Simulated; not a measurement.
{"formula": "Ba2Ag3US6", "space_group": "C2/m", "property": "refractive index and optical absorption", "method": {"name": "r²SCAN+rVV10 by independent particles, moved to HSE06's gap, without excitons, local fields, phonons or spin–orbit coupling", "program": "dft", "known_error": "We have no test on magnets, and in our tests on 54 other crystals with direct gaps over 1.2 eV, it missed the refractive index measured below the gap by 3% on average."}, "notes": ["In a magnet one shift for all transitions is crude, and those within an ion's own shell, which colour many such crystals, are missing. With uranium, spin–orbit coupling could lower the edge by anything from almost nothing to about 1.2 eV, and no value from this spectrum is corrected for that. If p, d or f levels of uranium form a band edge, spin–orbit coupling mixes them, which can brighten a weak or forbidden transition, though not one that parity forbids. r²SCAN+rVV10 misplaces the f levels of uranium, so the transitions from or to them are unreliable.", "Spin–orbit coupling, which is left out, splits a partly filled f shell, and may change the gap and this spectrum markedly.", "The onsets share the error of HSE06's gap. We have no test on such magnets, and in our tests on four magnetic dioxides of actinides HSE06 missed the measured gap by 0.3 eV on average.", "The remaining notes are on the crystal's structure and ground state.", "A partly filled 5f shell has several states in r²SCAN, and a calculation can end in one that is up to 0.1 eV per atom above the lowest, with another gap and another ranking of the magnetic orders.", "The ground state's moments on uranium are the spins alone, without the orbital moments that spin–orbit coupling brings. The real moments on uranium, and their order, may be quite different, or they may vanish.", "r²SCAN puts the filled 5f levels of uranium too high and the empty ones too low, so the real gap may be much wider than r²SCAN's.", "r²SCAN+rVV10 can choose the wrong magnetic order, or give one to a crystal that really has none."], "caution": "Some of these results are doubtful; see the notes after them.", "values": {"refractive_index_at_long_wavelengths": 2.61, "electronic_permittivity": 6.79, "refractive_index_at_589_nm": 3.27, "refractive_index_at_589_nm_by_polarisation": {"at 4° from b": 3.01, "at 14° from a": 3.24, "at 37° from c": 3.54}, "birefringence_at_long_wavelengths": 0.116, "birefringence_at_589_nm": 0.529, "abbe_number": null, "onset_of_direct_absorption_at_1_per_μm_eV": 2.08, "onset_above_band_gap_eV": 0.11, "onset_of_direct_absorption_at_10_per_μm_eV": 2.45, "direct_absorption_at_589_nm_per_μm": 3.7, "efficiency_of_an_ideal_solar_cell_0.5_μm_thick_by_direct_absorption_percent": 20.0}, "structure": {"cell": {"a": 7.425, "b": 14.074, "c": 6.024, "beta": 113.13}, "sites": [["Ag", "2a", 0, 0, 0], ["Ag", "4g", 0, 0.378, 0], ["Ba", "4h", 0, 0.1778, 0.5], ["U", "2d", 0, 0.5, 0.5], ["S", "4i", 0.2505, 0, 0.6996], ["S", "8j", 0.2229, 0.3605, 0.7812]], "relaxed_in": "r²SCAN+rVV10", "starting_structure": "a calculated one from the Alexandria database"}, "ground_state": {"method": "r²SCAN+rVV10", "program": "dft", "energy_above_hull_meV_per_atom": 39, "magnetic_order": "antiferromagnetic", "kind_of_order_is_decided_in_this_method": false}, "notes_on_the_results": {"notes": ["Every transition is moved up by 0.78 eV, which makes the least direct gap 2.06 eV, as in HSE06. The band gap in HSE06 is 1.97 eV, and without phonons nothing is absorbed between the two.", "The transition across r²SCAN+rVV10's least direct gap is weak: its Kane energy 2|p|²/m is 0.01 eV, as a mean over polarisations. The first transition at that point whose mean Kane energy is 1 eV or more lies 2.26 eV higher.", "The polarisations' onsets lie close together: their spread, from where one reaches 1 per μm to where all do, is 0.05 eV.", "Up to 9 eV, the mean ε₂, smoothed by 0.1 eV, has peaks of 4.2 at 2.9 eV, 7.6 at 5.5 eV and 7.4 at 6.7 eV.", "Light of 589 nm lies above the direct gap, so the index there is the real part of a complex one, which we haven't tested and which can change fast with the wavelength. The mean index rises by 0.1847 from 656 to 486 nm, for an Abbe number of 12.3, which doesn't count, since the crystal absorbs at or near those wavelengths.", "Sunlight (AM1.5G) offers 15.2 mA/cm² above the band gap of 1.97 eV, of which a film 500 nm thick on a mirror, with no reflection at its front, absorbs 13.0 by direct transitions. With only the radiative loss of a perfect absorber with that gap, a film's efficiency would be 20.0%.", "The remaining notes are on the crystal's structure and ground state.", "The magnetic order is undecided, since the lowest states are too close to rank with confidence.", "The gap depends on the order: in r²SCAN+rVV10 and on the same k-points, another state, with a net moment of 1.0 μB per formula unit, has a gap that is 0.09 eV narrower."]}, "run_times": {"this_property": ["HSE06 single point with band energies, 2 runs (24 atoms, 18 k-points, bands at 9 k-points, spin-polarised): 15 to 18 min each on 32 vCPUs (Intel Xeon).", "PBEsol+U single point, 2 runs (24 atoms, 6 k-points, spin-polarised): 26 to 46 s each on 4 vCPUs (AMD EPYC).", "PBEsol+U search for the lowest filling of the orbitals (24 atoms, 6 k-points, spin-polarised, light settings): 36 s on 4 vCPUs (AMD EPYC).", "r²SCAN+rVV10 single point with independent-particle optics, 2 runs (24 atoms, 80 k-points, spin-polarised): 5.2 min (1 k-point for the optics, 80 empty bands) and 66 min (150 empty bands, k·p interpolation between the k-points) on 16 vCPUs (Intel Xeon).", "Together these used 37 vCPU-hours."]}}